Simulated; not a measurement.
{"formula": "SrLaVO4", "space_group": "I4mm", "property": "quasiparticle band gap", "method": {"name": "G₀W₀ from r²SCAN, without phonons or spin–orbit coupling", "program": "VASP 6.6.1", "known_error": "In our tests on 16 magnetic insulators of 3d metals, G₀W₀ from r²SCAN missed the measured gap, mostly an optical one, by 0.35 eV on average and by 1.1 at worst, and was usually too narrow, but in one more, which r²SCAN leaves nearly without a gap, it was 2.3 eV too narrow."}, "notes": ["The remaining notes are on the crystal's structure and ground state.", "In our tests on oxides, the gap in r²SCAN with a U missed measured ones by 0.5 eV on average, and was about as often too wide as too narrow.", "r²SCAN+U can choose the wrong magnetic order, or give one to a crystal that really has none."], "structure": {"cell": {"a": 3.867, "c": 12.682}, "sites": [["Sr", "2a", 0, 0, 0], ["La", "2a", 0, 0, 0.2878], ["V", "2a", 0, 0, 0.6411], ["O", "2a", 0, 0, 0.47], ["O", "2a", 0, 0, 0.8088], ["O", "4b", 0, 0.5, 0.147]], "relaxed_in": "r²SCAN+U (U = 1 eV on V)", "starting_structure": "a calculated one from the Materials Project"}, "values": {"band_gap_eV": null}, "ground_state": {"method": "r²SCAN+U", "program": "our DFT code", "energy_above_hull_meV_per_atom": 0, "band_gap_eV": 0.73, "magnetic_order": "antiferromagnetic"}, "notes_on_the_results": {"notes": ["G₀W₀ gives no result, since VASP's run in r²SCAN ended with no gap, and so would screen the crystal as a metal."]}, "run_times": {"this_property": ["VASP, ground state for G₀W₀, unfinished (14 atoms, 15 k-points): 2.2 min on 16 vCPUs (AMD EPYC)."]}}